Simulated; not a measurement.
{"formula": "Ta2NiP", "space_group": "P2_1/m", "property": "relaxed structure and formation energy", "method": {"name": "r²SCAN", "program": "dft", "known_error": "On compounds other than oxides and halides in our tests, it missed measured formation enthalpies by 0.06 eV per atom and volumes by 1.6% on average. Its competing phases and elements may have used one too. Put on one zero, their energies agreed within 0.13 meV per atom in nine of ten, but about one magnetic run in fifty ended in another state."}, "notes": ["A learned potential took the relaxation's first steps, and DFT finished it. No distortion of lower symmetry was looked for, except any that an order of spins or orbitals brings, so the crystal may be unstable against one.", "The values with spin–orbit coupling rest on a further run, with no atom moved. All the others leave it out.", "The hull is built from a list of measured and predicted phases of these elements, in the same method. Most of those were relaxed by a learned potential and then loosely by DFT, which in a few left the potential's cell as it was.", "In our tests the cohesive energies of 22 transition metals missed by 0.4 eV per atom on average, and a compound carries its elements' errors in proportion.", "The states at the Fermi level are averaged over about 0.1 eV.", "A label such as Ta1 counts that element's sites, in the structure's order.", "The formation energy is relative to bcc Ta, ferromagnetic fcc Ni and black P (measured enthalpies usually start from red P or else from white P, which lies higher).", "Our list of phases has no other structure of this formula, so none was compared."], "structure": {"cell": {"a": 4.991, "b": 3.481, "c": 6.984, "beta": 110.12}, "sites": [["Ta", "2e", 0.19, 0.25, 0.4242], ["Ta", "2e", 0.1949, 0.25, 0.9238], ["Ni", "2e", 0.638, 0.25, 0.7829], ["P", "2e", 0.6411, 0.25, 0.2845]], "relaxed_in": "r²SCAN", "before_relaxation": {"source": "a calculated one, made by putting other elements into a structure from the Materials Project or the Crystallography Open Database and relaxing it with the learned potential PET-OMat", "space_group": "P2_1/m", "cell": {"a": 5.039, "b": 3.489, "c": 7.028, "beta": 110.21}, "sites": [["Ta", "2e", 0.1885, 0.25, 0.4257], ["Ta", "2e", 0.1933, 0.25, 0.9217], ["Ni", "2e", 0.6419, 0.25, 0.7845], ["P", "2e", 0.6412, 0.25, 0.2844]]}}, "values": {"formation_energy_eV_per_atom": -0.758, "energy_above_hull_meV_per_atom": 0, "cohesive_energy_eV_per_atom": 6.75, "band_gap_eV": 0.0, "states_at_fermi_level_per_eV_per_atom": 0.43, "unenhanced_sommerfeld_coefficient_mJ_per_K2_per_mol_of_atoms": 1.02, "density_g_per_cm3": 13.17, "volume_Å3_per_atom": 14.24, "magnetic_order": "none", "formation_energy_with_spin_orbit_eV_per_atom": -0.759, "band_gap_with_spin_orbit_eV": 0.0, "states_at_fermi_level_with_spin_orbit_per_eV_per_atom": 0.45, "dimensions_of_bonding": 3, "is_polar": false, "nearest_neighbours_Å": {"Ni–P": 2.18, "Ta–P": 2.57}, "neighbours": {"Ta1": "4 P (1 at 2.57, 2 at 2.59 and 1 at 2.74 Å), 3 Ni (2 at 2.59 and 1 at 2.72 Å) and 10 Ta at 3.02 to 3.50 Å", "Ta2": "3 P (2 at 2.58 and 1 at 2.73 Å), 4 Ni (2 at 2.60, 1 at 2.61 and 1 at 2.71 Å) and 10 Ta at 3.06 to 3.50 Å", "Ni": "2 P at 2.18 Å (106° apart) and 7 Ta at 2.59 to 2.72 Å", "P": "2 Ni at 2.18 Å (106° apart) and 7 Ta at 2.57 to 2.74 Å"}, "shortest_distances_of_other_pairs_Å": {"Ni–Ni": 3.48}, "lowest_mixture_of_other_formulas": [{"formula": "Ta5Ni4P4", "space_group": "I4/m", "share_of_atoms": 0.591, "formation_energy_eV_per_atom": -0.843, "structure_is_from": "the Materials Project"}, {"formula": "Ta4NiP", "space_group": "P4/nbm", "share_of_atoms": 0.409, "formation_energy_eV_per_atom": -0.634, "structure_is_from": "our own calculations"}], "energy_above_that_mixture_meV_per_atom": -1}, "notes_on_the_results": {"notes": ["Through its 4 P, Ta1 shares edges with 5 Ta, and corners with 14 Ta (Ta–P–Ta 73 to 145°). Through its 3 P, Ta2 shares edges with 3 Ta, and corners with 12 Ta (Ta–P–Ta 73 to 145°). That count leaves out Ni.", "The relaxed crystal is itself among the listed phases, one from Alexandria.", "No lower state came from starting with parallel or opposed spins."]}, "run_times": {"relaxation_and_ground_state": ["The learned potential PET-OMat, first guess at the structure, which DFT may not use (8 atoms): 7 s on 4 vCPUs (Intel Xeon).", "r²SCAN single point, 14 runs: from 6 s (8 atoms, 288 k-points, light settings) to 62 s (16 atoms, 144 k-points, spin-polarised, light settings) on 4 vCPUs, summing to 4.3 min.", "r²SCAN relaxation (8 atoms, 324 k-points, 5 steps): 27 s on 4 vCPUs (Intel Xeon Platinum 8488C).", "r²SCAN single point with band energies (8 atoms, 378 k-points, bands at 530 k-points): 7 s on 16 vCPUs (AMD EPYC).", "r²SCAN single point with density of states (8 atoms, 144 k-points, 1,152-point k-mesh for the density of states): 15 s on 4 vCPUs (AMD EPYC 9R45).", "r²SCAN+SOC single point with density of states (8 atoms, 144 k-points, 1,152-point k-mesh for the density of states): 3 s on one H100 GPU.", "Together these used 22 vCPU-minutes and 3 s of an H100."]}}